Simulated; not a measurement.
{"film": "amorphous Na₂Si₂O₅", "guest": "Co", "charge": "0", "method": "Plane-wave PAW DFT in our DFT code, at Γ, in fixed periodic cells with one added atom of the guest. Many starts were proposed by a learned potential, and r²SCAN found every structure here, with a cutoff of 330 eV, coarse grids and a held total spin. Energies are single points at those structures, with a free spin and the program's search for lower electronic states, in r²SCAN, r²SCAN+rVV10 and PBEsol at 570 eV, and in HSE06 and DD-PBE0 at 510 eV. (The cutoffs are smooth, and the program's warnings quote their upper ends, 10% higher.) Another method may prefer another site, spin or path than r²SCAN's. DD-PBE0 is PBE0 with 1/ε∞ of exact exchange, here 0.44. A full shell with a wide gap was tested for a magnetic state only in r²SCAN. There is no spin–orbit coupling, and no thermal or zero-point term. A cell's highest filled and lowest empty Kohn–Sham levels are given where they lie at the guest, shifted for its images, which can put them outside the gap.", "cells": "The film is modelled by 6 periodic cells, with no surface, which were chosen from 8 for a low energy, a wide gap and few dangling bonds. First the learned potential PET-MAD-S 1.6 quenched them from the melt at a median rate of about 70 K/ps, with springs to keep hot anions from pairing. r²SCAN, in an earlier build of our DFT code, then aged each by keeping whichever of over 100 local disturbances lowered it, and r²SCAN+rVV10 relaxed it to zero stress. This record uses 2 of them.", "check_against_measurements": "This film and charge haven't been checked. In the method's main check, which it missed, singly charged ions' barriers in SiO₂ and As₂Se₃ were about a quarter too low. Six looser comparisons were from 56% too low to 31% too high, and four disputed or doubtful measurements were missed by factors of 2 to 9.", "known_errors": "Cells' barriers scatter by a median 21% of their mean. A missed chain leaves a barrier too high, and a missed site too low. Searched twice as hard from another seed, 11 barriers under 2.8 eV moved by a mean of 7% (37% at worst). Higher ones are usually too high: 11 moved by a mean of 12% (39% at worst), mostly downwards. The RPA, at r²SCAN's structures, differed from 113 full shells' barriers by a mean of 4%, and VASP's r²SCAN from 14 barriers by 1%. In cells four times as large, 9 barriers at charge +1 moved by a mean of 1.4%, and 3 other saddles weren't found again. Real films have rarer and deeper traps, and other defects, than a few small cells do.", "film_alone": {"atoms_in_a_cell": {"Na": 24, "O": 60, "Si": 24}, "density_g_per_cm3": 2.49, "r²SCAN_permittivity_at_Γ_as_a_median_of_three_cells": {"static": 5.92, "optical": 2.27}, "gap_at_Γ_eV": {"r²SCAN": 4.28, "r²SCAN+rVV10": 4.16, "PBEsol": 3.69, "HSE06": 5.36, "DD-PBE0": 8.0}}, "definitions": "A cell's barrier is the highest top on the lowest chain of hops found that takes the guest from its lowest site to a site at least 10 Å away, and counts from the lowest site. The search, in r²SCAN, pulled the guest from the low sites in many directions, ran elastic bands between some of them, converged the saddles that mattered, and relaxed to both sides of each. The other methods were run only at the first site and r²SCAN's one or two highest tops, so they can miss their own highest. It's that atom's own barrier, with no field and no other defect. The charge is the whole cell's, and the barrier has no correction for its images. The film's strain energy is that of its atoms as they stand, with the guest taken away, over the untouched film. Its lasting change compares the last site with the first, each emptied and relaxed. Two of the film's atoms count as bonded up to 0.33 Å over their covalent radii's sum, unless both are Si, Ge, B or P and they share two or more N, O or C neighbours. A bond is listed as broken or made only if their distance also changes by over 0.5 Å, and a metal's contacts with metals, Si or Ge aren't listed.", "this_charge's_mean_energy_over_the_stablest_at_mid-gap_eV": {"r²SCAN": 1.66, "HSE06": 2.65}, "methods_spread_percent_of_r²SCAN's": 18, "methods_agree_on_the_cells'_order": false, "rates": {"about": "log₁₀ of the rate a second of such a move, from each method's mean barrier, with an assumed prefactor of 10¹³ a second, no field, and the film and the charge unchanged. An error of 0.2 eV is 1.5 powers of ten at 400 °C.", "100 °C": {"r²SCAN": -12.1, "r²SCAN+rVV10": -11.9, "PBEsol": -13.9, "HSE06": -10.5, "DD-PBE0": -9.3, "r²SCAN's_slowest_and_fastest_cells": [-14.6, -9.7]}, "400 °C": {"r²SCAN": -0.9, "r²SCAN+rVV10": -0.8, "PBEsol": -1.9, "HSE06": 0.0, "DD-PBE0": 0.6, "r²SCAN's_slowest_and_fastest_cells": [-2.3, 0.4]}}, "by_cell": {"cell 2": {"search": "188 pulls and 6 bands met 107 sites and 15 converged saddles, in 7,247 force calls, of which the last 3,936 gained little or nothing.", "r²SCAN": {"lowest_site": {"film's_bonds_changed": {"broken": {"Na–O": 4, "Si–O": 2}, "made": {"Na–O": 5, "Si–O": 1}}, "guest's_Bader_charge_e": 0.61, "cell's_moment_μB": 1.0, "guest's_Hirshfeld_moment_μB": 1.09, "highest_filled_level": {"over_the_film's_valence_edge_eV": 2.48, "share_on_the_guest": 0.82}, "film's_strain_energy_eV": 5.13}, "highest_top": {"distance_from_the_lowest_site_Å": 2.1, "film's_bonds_changed_since_then": {"broken": {"Na–O": 8}, "made": {"Na–O": 4, "Si–O": 2}}, "neighbours_Å": "O 1.90, O 2.14, Si 2.25, O 2.31, Na 2.87", "guest's_Bader_charge_e": 0.2, "cell's_moment_μB": 1.0, "guest's_Hirshfeld_moment_μB": 1.31, "highest_filled_level": {"over_the_film's_valence_edge_eV": 3.23, "share_on_the_guest": 0.77}, "film's_strain_energy_eV": 1.85}, "hops": [{"top_eV": 0.74, "top_is": "the highest point of a pull or a band, as no saddle converged", "neighbours_at_the_top_Å": "O 1.84, O 1.89, O 2.17, Si 2.21, Na 2.65", "next_site_eV": 0.02, "neighbours_there_Å": "O 1.87, O 1.91, O 2.15, Si 2.22", "guest_moves_Å": 0.1, "film's_largest_move_Å": 0.5}, {"top_eV": 2.04, "neighbours_at_the_top_Å": "O 1.90, O 2.14, Si 2.25, O 2.31, Na 2.87", "next_site_eV": 0.33, "neighbours_there_Å": "O 1.82, O 1.83, Si 2.14", "guest_moves_Å": 3.1, "film's_largest_move_Å": 1.2, "lesser_sites_passed": 1}, {"top_eV": 1.51, "neighbours_at_the_top_Å": "O 1.83, O 1.91, Si 2.42, Na 2.98", "next_site_eV": 0.99, "neighbours_there_Å": "O 1.85, O 1.95, Si 2.23, Na 2.64, Na 3.41", "guest_moves_Å": 2.2, "film's_largest_move_Å": 1.9, "lesser_sites_passed": 1}, {"top_eV": 1.53, "neighbours_at_the_top_Å": "O 1.98, Si 2.15, O 2.24, O 2.25", "next_site_eV": 0.92, "neighbours_there_Å": "O 1.82, O 1.90, Si 2.13", "guest_moves_Å": 1.7, "film's_largest_move_Å": 0.7}, {"top_eV": 1.67, "neighbours_at_the_top_Å": "O 2.18, O 2.46, Na 2.72, Na 3.01, Na 3.42", "next_site_eV": 1.39, "neighbours_there_Å": "O 1.91, O 2.02, Na 2.62", "guest_moves_Å": 4.1, "film's_largest_move_Å": 0.7, "lesser_sites_passed": 2}, {"top_eV": 1.62, "neighbours_at_the_top_Å": "O 1.95, O 2.35, Na 2.74", "next_site_eV": 1.49, "neighbours_there_Å": "O 1.90, O 1.92, Si 2.38, Na 3.06, Na 3.37", "guest_moves_Å": 2.7, "film's_largest_move_Å": 0.7, "lesser_sites_passed": 1}], "film's_bonds_changed_at_the_end": {"broken": {"Na–O": 7, "Si–O": 1}, "made": {"Na–O": 5, "Si–O": 2}}, "lasting_change_in_the_film_eV": -1.1}}}, "doubts": ["Some of these results are doubtful; see the notes after them."], "notes_on_the_results": {"doubts": ["At the highest top in cell 1, the state in r²SCAN, r²SCAN+rVV10, HSE06 and DD-PBE0 has a moment of about 3 μB, but the structure was found with 1.", "At the highest top in cell 1, the program questions the state or energy in r²SCAN, r²SCAN+rVV10 and PBEsol (changed_orbitals).", "In cell 1 the guest leaves the film damaged, so a lower way probably exists, which may be a collective one.", "At the lowest site in cell 2, the program questions the state or energy in DD-PBE0 (changed_orbitals)."]}, "run_times": ["further relaxations at one charge, in r²SCAN at the searches' cutoff, in our DFT code, 2 runs (109 atoms): 214 to 231 s each on one H100.", "a stretch of the search for hops, in r²SCAN at the searches' cutoff, in our DFT code, 2 runs (109 atoms): 2,587 to 3,212 s each on one H100.", "bands that could complete a lower chain, in r²SCAN at the searches' cutoff, in our DFT code (109 atoms): 186 s on one H100.", "single points in r²SCAN, with the search for lower states, in our DFT code, 8 runs (108 to 109 atoms): 41 to 1,329 s each on 8 vCPUs (AMD EPYC 9755).", "single points in r²SCAN, then r²SCAN+rVV10, then PBEsol, with the search for lower states, in our DFT code, 4 runs (109 atoms): 213 to 541 s each on 8 vCPUs (AMD EPYC 9755).", "single points in HSE06, then DD-PBE0, with the search for lower states, in our DFT code, 4 runs (109 atoms): 34 to 54 s each on one H100.", "relaxations of the film with the guest taken out, in r²SCAN at the searches' cutoff, in our DFT code, 2 runs (108 atoms): 196 to 263 s each on 4 vCPUs (AMD EPYC 9755)."]}